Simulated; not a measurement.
{"formula": "La3Pt8Ga", "space_group": "R3m", "property": "relaxed structure and formation energy", "method": {"name": "r²SCAN", "program": "our DFT code", "known_error": "On alloys and other crystals with few anions or none in our tests, it missed measured formation enthalpies by 0.05 eV per atom and volumes by 1.5% on average. Its competing phases and elements may have used any of our builds. Put on one zero, their energies agreed within 0.13 meV per atom in nine of ten, but about one magnetic run in fifty ended in another state."}, "notes": ["A learned potential took the relaxation's first steps, and DFT finished it. No distortion of lower symmetry was looked for, except any that an order of spins or orbitals brings, so the crystal may be unstable against one.", "The values with spin–orbit coupling rest on a further run, with no atom moved. All the others leave it out. In our tests on six compounds, our DFT code and VASP differed by 0.01 eV per atom on average in the coupling's effect on the formation energy.", "The hull is built from a list of measured and predicted phases of these elements, in the same method. Most of those were relaxed by a learned potential and then loosely by DFT, which in a few left the potential's cell as it was.", "In our tests the cohesive energies of 22 transition metals missed by 0.4 eV per atom on average, and a compound carries its elements' errors in proportion.", "The states at the Fermi level are averaged over about 0.1 eV.", "A label such as La1 counts that element's sites, in the structure's order.", "The formation energy is relative to double hcp La, fcc Pt and α-Ga.", "Our list of phases has no other structure of this formula, so none was compared."], "structure": {"cell": {"a": 5.515, "c": 26.873}, "sites": [["La", "3a", 0, 0, 0], ["La", "3a", 0, 0, 0.1315], ["La", "3a", 0, 0, 0.5248], ["Pt", "3a", 0, 0, 0.3197], ["Pt", "3a", 0, 0, 0.8212], ["Pt", "9b", 0.164, 0.836, 0.4054], ["Pt", "9b", 0.1685, 0.8315, 0.9036], ["Ga", "3a", 0, 0, 0.6631]], "relaxed_in": "r²SCAN", "before_relaxation": {"source": "a calculated one from the Alexandria database", "space_group": "R3m", "cell": {"a": 5.534, "c": 26.997}, "sites": [["La", "3a", 0, 0, 0], ["La", "3a", 0, 0, 0.131], ["La", "3a", 0, 0, 0.5223], ["Pt", "3a", 0, 0, 0.3191], ["Pt", "3a", 0, 0, 0.8201], ["Pt", "9b", 0.1648, 0.8352, 0.4042], ["Pt", "9b", 0.1683, 0.8317, 0.9028], ["Ga", "3a", 0, 0, 0.6577]]}}, "values": {"formation_energy_eV_per_atom": -1.027, "energy_above_hull_meV_per_atom": 59, "cohesive_energy_eV_per_atom": 6.03, "band_gap_eV": 0.0, "states_at_fermi_level_per_eV_per_atom": 0.61, "unenhanced_sommerfeld_coefficient_mJ_per_K2_per_mol_of_atoms": 1.44, "density_g_per_cm3": 14.41, "volume_Å3_per_atom": 19.66, "magnetic_order": "none", "formation_energy_with_spin_orbit_eV_per_atom": -0.996, "band_gap_with_spin_orbit_eV": 0.0, "states_at_fermi_level_with_spin_orbit_per_eV_per_atom": 0.55, "dimensions_of_bonding": 3, "is_polar": true, "nearest_neighbours_Å": {"Pt–Ga": 2.6, "Pt–Pt": 2.71, "La–Pt": 3.02}, "neighbours": {"La1": "12 Pt (3 at 3.05, 3 at 3.21 and 6 at 3.37 Å), 3 Ga at 3.19 Å and 1 La at 3.53 Å", "La2": "12 Pt (6 at 3.19 and 6 at 3.24 Å) and 4 La (1 at 3.53 and 3 at 3.57 Å)", "La3": "12 Pt (6 at 3.02, 3 at 3.34 and 3 at 3.57 Å), 3 La at 3.57 Å and 1 Ga at 3.72 Å", "Pt1": "6 Pt (3 at 2.72 and 3 at 2.79 Å), 3 Ga at 3.20 Å and 3 La at 3.21 Å", "Pt2": "6 Pt at 2.74 Å and 6 La (3 at 3.24 and 3 at 3.34 Å) [icosahedron]", "Pt3": "1 Ga at 2.60 Å, 6 Pt at 2.71 to 2.80 Å and 5 La (2 at 3.19, 2 at 3.37 and 1 at 3.57 Å) [icosahedron]", "Pt4": "6 Pt at 2.72 to 2.79 Å and 4 La (2 at 3.02, 1 at 3.05 and 1 at 3.24 Å)", "Ga": "6 Pt (3 at 2.60 and 3 at 3.20 Å) and 4 La (3 at 3.19 and 1 at 3.72 Å)"}, "lowest_mixture_of_other_formulas": [{"formula": "La7Pt16", "space_group": "I-42m", "share_of_atoms": 0.548, "formation_energy_eV_per_atom": -1.148, "structure_is_by_analogy": true}, {"formula": "LaPt4Ga", "space_group": "Cmmm", "share_of_atoms": 0.286, "formation_energy_eV_per_atom": -0.981, "structure_is_by_analogy": true}, {"formula": "La3Pt8Ga3", "space_group": "C2/m", "share_of_atoms": 0.167, "formation_energy_eV_per_atom": -1.066, "structure_is_from": "Alexandria"}], "energy_above_that_mixture_meV_per_atom": 59}, "notes_on_the_results": {"notes": ["The relaxed crystal is itself among the listed phases, one from Alexandria.", "No lower state came from starting with parallel spins."]}, "run_times": {"relaxation_and_ground_state": ["The learned potential PET-MAD, first guess at the structure, which DFT may not use (12 atoms): 10 s on 4 vCPUs (AMD EPYC).", "Our DFT code, r²SCAN single point, 5 runs (12 atoms): from 14 s (49 k-points, spin-polarised) to 27 s (196 k-points, spin-polarised, light settings) on 4 vCPUs (AMD EPYC), summing to 1.8 min.", "Our DFT code, r²SCAN relaxation (12 atoms, 196 k-points, 5 steps): 18 s on 16 vCPUs (AMD EPYC).", "Our DFT code, r²SCAN single point with band energies (12 atoms, 196 k-points, bands at 98 k-points): 15 s on 16 vCPUs (AMD EPYC).", "Our DFT code, r²SCAN single point with density of states (12 atoms, 108 k-points, 864-point k-mesh for the density of states): 13 s on 16 vCPUs (AMD EPYC).", "Our DFT code, r²SCAN+SOC single point with density of states (12 atoms, 108 k-points, 864-point k-mesh for the density of states): 40 s on 16 vCPUs (AMD EPYC).", "Together these used 31 vCPU-minutes."]}}